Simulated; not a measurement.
{"film": "NiSi2", "face": "NiSi₂(111)", "precursor": "Ni(PF3)4", "co_reactants": ["Si2Cl6", "H2"], "about": "A calculated cycle of thermal atomic layer deposition (ALD), in growth on one face of the film itself, so it says nothing of nucleation on another material. Its values are calculated, and use a measurement only where they say so. The precursor and the process may never have been tried, and volatility wasn't calculated. * marks an adsorbed species, (g) a gas and (s) a solid. Formulas show which atoms are joined, and no multiple bonds.", "caveat": "In rev-vdW-DF2's tests of this slab with Cl, CO and an adatom, a finer k-mesh than the energies' moved an energy of adsorption by up to 0.02 eV (2.5%), a wider cell (where the site was the same) by 0.009 eV (1.1%), and more held layers by 0.01 eV (1.2%), where the percentages are of those energies' mean size.", "series": ["Thermal ALD on NiSi₂(111) with Si2Cl6 and then H2, in which the metal's precursor changes", "Thermal ALD on NiSi₂(111) from Ni(PF3)4, in which the co-reactant changes", "Thermal ALD from Ni(PF3)4 and Si2Cl6 and then H2, in which the film or its face changes"], "conditions": "Ni(PF3)4 at 10 Pa for 2 s, then Si2Cl6 at 100 Pa for 10 s, then H2 at 100 Pa for 10 s, each followed by 5 s in vacuum.", "method": {"slab": "The slab was cut from the crystal at rev-vdW-DF2's lattice (a = 5.437 Å), and is 10.9 Å thick, with its lowest 50% of atoms held and Si outermost. In rev-vdW-DF2 it had the lowest surface energy of 18 endings of 9 low-index faces that aren't polar, each in its smallest cell, at chemical potentials midway between those of the film's equilibria with its two neighbouring solids.", "dft": "Plane-wave PAW DFT in our DFT code. Each adsorbed fragment and each step was calculated alone on a slab about 11 to 14 Å wide. Learned potentials proposed poses and paths, and rev-vdW-DF2 gave the structures and the adsorbates' harmonic vibrations. r²SCAN+rVV10, optB88-vdW and RPBE are single points on those. optB88-vdW is close kin to rev-vdW-DF2, so their agreement shows little. RPBE has no dispersion, and can leave a molecule unbound on those structures, which acts as a false barrier to its landing, so its kinetics means little for bulky precursors.", "network": "The steps were listed by rule: the loss of each ligand, the scissions of small fragments, chosen transfers of H and of ligands, and the ways to volatile products. A step outside that list may be faster. A metal complex or silane that any of our cycles doses is taken only in the pose in which it lands, even where a step makes it on the face. Some have a form that is lower by 0.2 to about 2 eV, so such a step can be far too slow.", "rates": "Harmonic transition-state theory, on the adsorbates' own modes less a saddle's lowest, with those under 50 cm⁻¹ raised to that, and ideal gases with their full entropy. There's no tunnelling, and equivalent paths count once. Diffusion and a molecule's landing in its adsorbed state are assumed to have no barrier. An atom joins or leaves a solid, with no barrier, as a bare adatom. On a flat face a lone one usually lies well above the solid, so the last ligand may leave more easily at a real step or island. A metal atom can also do so with one of the face's O, as at a kink, and in a further run with one halogen. Either can give etching, which may or may not be real. Where DFT's layers of a compound film's own elements, or of Al or Zn, gather into islands, atoms also pass straight between those and the solids, which can speed etching as well as growth, though a step's values are a lone adatom's. Other atoms first have to leave theirs.", "simulation": "Our own mean-field rate equations, with 15 sites a nm² and nothing fitted to measurements, ran from the clean face for up to 100 cycles. Residues can go on building up for thousands, so even a growth that isn't marked as still changing may later fall, or stop. By-products never return, one with a metal, Si or B but no C or H leaves no faster than its vapour pressure in that functional allows (where it isn't also a reactant, and the calculated solids and 100 Pa of O2 can make it up; RPBE's is often many powers of ten above the others', and can give false etching), and the face keeps its structure. In a cycle, residues stay on top and block the face, and a solid that their chemical potentials favour is only noted. The precursor was also run by itself, on the steps that all its cycles on this face share, and once more with its metal's carbides, nitrides, oxides and phosphides free to grow and one atomic layer of the film within reach. Any carbon of its own can also become graphite, with no barrier, in a third such run, and in no other. In those three its own O, and its N except on a nitride, are crowded as its other fragments are. No other solid has a surface of its own, so the model can miss the growth of an oxide that ends a real window. The cycles ended sooner only where they repeated exactly, or were very slow to integrate. Any others are marked as still changing if their deposit varied by over 5% plus 0.005 atoms a nm² in the last 30, unless they swing. A swing's mean can depend on the time steps. The metal and each calculated compound of the film's two elements can grow, with no barrier to nucleation or to mixing, though a bare metal atom reaches a compound only through its pure solid, and one atomic layer of the earlier film can react in each cycle, or in the whole of a reactant's run by itself. Many windows rest on that depth. Si or B that nothing takes up stays adsorbed, so its dose limits itself by assumption. Bare foreign adatoms that are under 1e-20 a site name no solid, unless the face also holds islands of them, or bare carbon chains.", "crowding": "A fragment's binding weakens as in DFT's layers of it, or of one with the same two or more atoms other than H, and steeply beyond the densest, which a small cell can make too sharp for a large ligand. Any other, and NH3, is raised by the layer's spreading pressure times its van der Waals footprint, and if it's volatile by at most its binding. Any attraction in DFT's layers is left out, unless single atoms gather into islands. A gas with a calculated vapour pressure counts as volatile above 1e-4 Pa, a sharp switch that can itself start or stop the growth. Only this cycle's own layers lend their curves, so another cycle on this face may crowd the same fragment differently. A molecule that may lie on top of the layer takes almost no room, so one that evaporates slowly can pile up past a layer. A metal complex's saddle is raised as its reactants are, and any other by the mean of its two sides. There are no hydrogen bonds between unlike species, so NH3 and H2O are hindered too much. In 5678 of our rev-vdW-DF2 calculations of a fragment or a saddle in a layer of another, made after this rule was chosen, the mean rise was 0.52 eV, and 0.80 eV by this rule, whose mean error was 0.50 eV (77% of the rises' mean size). 40% of those layers were of O, CO, Cl or F, and 75% on pure metals. A full layer can jam, since a step's products need their whole size in it, which can give a false lack of growth. Growth can be very sensitive to those sizes: making one residue 7% smaller cut one cycle's a hundredfold, and giving fragments that differ only in H their own sizes, in place of one, moved some onsets by over 200 K, in several functionals alike. The model also assumes that H crowds only H, that bare metal atoms crowd only each other, that a co-reactant's own O, N, halogen, Si, B, Al or Zn species crowd only each other (but for O beside a halide or oxide precursor), and that all the rest crowd each other. In DFT's layers those groups do crowd each other. The assumption stands in for a real layer's defects and for reactions on top of it, so the groups' amounts can add up to more than a real face holds. One further run has a single group."}, "checks_against_measurements": ["This model missed our pass mark against published processes (70% of each outcome right, and temperatures within 50 K, better than guessing their median and 75% in order). So did an earlier version, whose cases guided its changes. It ran at its own doses, on flat faces, and is fitted to no case, but wasn't built blind to any. Growth counted, self-limited or not, at any temperature that the paper tried, unless one foreign solid stayed favoured. The figures are rev-vdW-DF2's. Its new cases are too few for a pass. Of 6 processes that grew the metal, it grew it in 3, but all of those are just old cases with one more dose. In 6 that grew an oxide or a nitride, it grew no metal, but nothing else either. For 7 precursors, its temperatures of decomposition were a mean 219 K from the published ones (42% of the absolute temperature; +162 K with its sign), or 120 K (23%; +40 K) if their carbon can become graphite, against 85 K for guessing their median. Many of the published ones are only upper bounds, and one is disputed. On the old cases, which are no test of the changes, it grew the metal in 19 of the 24 that did (RPBE in 4, and rev-vdW-DF2 in 2 if every adsorbate crowds every other), and wrongly in 3 of the 11 that didn't. It was off by 78 K (16%; +58 K) in 18 lowest reported temperatures of growth, against 47 K for guessing, and by 267 K (50%; +255 K) in 8 of decomposition, or 126 K (24%; +37 K) with graphite, against 86 K. Temperatures outside 50 to 650 °C count as those ends, and without graphite 9 of the 15 precursors didn't decompose below 650 °C. Most of the processes that grew the metal burn the ligands of Ru, Rh or Ir, and none confirms the model's growth from a chloride, or of a silicide or an aluminide.", "Against the tabulated enthalpies of 26 whole reactions of 12 precursors (halides, carbonyls and RuO₄), for each molecule of precursor, the mean absolute error was 1.57 eV (47% of the mean size) in rev-vdW-DF2, 1.59 (47%) in r²SCAN+rVV10, 1.94 (57%) in optB88-vdW and 1.76 (52%) in RPBE. Every one was too far uphill in every method, so the methods' spread doesn't show this error. VASP repeated three of them in all but RPBE, and was a further 0.05 to 0.36 eV uphill (2% to 13% of the error). In rev-vdW-DF2, 93 differences between them of over 0.3 eV (5.1 on average) were 15% off, and 95% had the right sign. So rev-vdW-DF2 missed our pass mark (0.5 eV and 15%). For 3 that burn two precursors' ligands, the mean absolute error was 5.53 eV (8.9% of the mean size) in rev-vdW-DF2, 4.46 (7.1%) in r²SCAN+rVV10, 5.67 (9.1%) in optB88-vdW and 4.88 (7.8%) in RPBE. So rev-vdW-DF2 missed our pass mark (the same).", "Against 15 barriers of small molecules on Ru, Rh, Ir and NiAl, derived from measurements (three are those of functionals that match molecular beams, one of them RPBE), the mean absolute error was 0.41 eV (46% of the mean size) in rev-vdW-DF2, 0.50 (55%) in r²SCAN+rVV10, 0.35 (39%) in optB88-vdW and 0.16 (18%) in RPBE. On average rev-vdW-DF2 put the 7 from the gas 0.56 eV (77%) too low, the 5 splittings on the surface 0.29 eV (31%) too low and the 3 recombinations 0.28 eV (22%) too high. In rev-vdW-DF2, 29 differences between them of over 0.2 eV (0.87 on average) were 58% off, and 86% had the right sign. So rev-vdW-DF2 missed our pass mark (0.2 eV and 25%, with differences under 50% off and 85% right in sign). RPBE met it. Trends between faces are barely tested. No measured case had a halogen, a precursor or a large ligand, or was on Mo or a silicide.", "Against 9 binding energies of H, O and small molecules on Ru, Rh and Ir, derived from measurements, the mean absolute error was 0.33 eV (29% of the mean size) in rev-vdW-DF2, 0.49 (43%) in r²SCAN+rVV10, 0.33 (29%) in optB88-vdW and 0.29 (25%) in RPBE. In rev-vdW-DF2, all of them were too strong. RPBE's error is mostly that of NH₃ and two alkanes, which it binds too weakly or not at all. In rev-vdW-DF2, 7 differences between them of over 0.2 eV (0.61 on average) were 25% off, and 100% had the right sign. So rev-vdW-DF2 missed our pass mark (0.2 eV and 25%, with differences under 50% off and 85% right in sign). Trends between faces are barely tested. No measured case had a halogen, a precursor or a large ligand, or was on Mo or a compound."], "this_network": {"fragments": 57, "steps": {"with a saddle": 65, "with no saddle on their lowest proposed path": 1, "with an estimated top": 3, "dropped, since a fragment of theirs falls apart by itself": 3}, "layers": 11}, "how_steps_are_given": "Each functional's list is the reaction energy and the barrier (electronic, in eV), and log10 of the rate constant per second at 200, 300 and 400 °C. All are for the bare face, and count from reactants that lie apart, so crowding changes them. A rate is the constant times each reactant's coverage, and a landing's is for one site at its dose's pressure. The bonds and the prefactor are rev-vdW-DF2's, and the prefactor goes with the electronic barrier at 300 °C. The lists of fastest steps rank only scissions, chosen transfers and desorption, and not additions or most other reverse steps, which may be faster.", "cycle": {"simulation": "rev-vdW-DF2's at 400 °C", "outcome": "no growth of NiSi2", "route": "A closed route for one unit of film, which doesn't run at any useful rate. It's pieced together from the commonest steps in any of that simulation's cycles, with a preference for taking up a co-reactant and for ordinary by-products.", "net": {"reaction": "Ni(PF3)4(g) + Si2Cl6(g) + 3 H2(g) → NiSi2(s) + 4 PF3(g) + 6 HCl(g)", "electronic energy, and free energy at 200, 300 and 400 °C with each gas at 1 bar, in eV": {"rev-vdW-DF2": [5.22, 1.2, 0.42, -0.34], "r²SCAN+rVV10": [6.13, 2.11, 1.33, 0.57], "optB88-vdW": [5.69, 1.67, 0.89, 0.13], "RPBE": [4.51, 0.49, -0.29, -1.05]}, "agreement": "The functionals disagree on the sign at 300 °C, where they differ by up to 1.62 eV, or 221% of its mean size.", "by_other_methods": {"about": "Enthalpy at 298 K, partly from measurement. The gases and the solid's free atoms are in each method, in Gaussians, with rev-vdW-DF2's vibrations. The atoms condense by their elements' measured enthalpies of sublimation (CRC Handbook, 2000), and a compound forms from its elements in rev-vdW-DF2. It has no spin–orbit coupling, whose lowering of a heavy atom would put deposition further downhill. No rate or simulation uses it. Against the tabulated enthalpies of 12 reductions of gaseous halides and oxides by H₂, the mean absolute error was 0.46 eV (20% of the mean size) in ωB97M-V, 0.55 (23%) in ωB97M(2) and 0.35 (15%) in CCSD(T). So ωB97M-V missed our pass mark (0.5 eV and 15%). On the 26 reactions by which the slabs' methods were checked, the mean absolute error was 0.72 eV (21% of the mean size) in ωB97M-V, 0.85 (25%) in ωB97M(2) and 0.32 (9.4%) in CCSD(T). On the 3 that burn ligands, the mean absolute error was 1.68 eV (2.7% of the mean size) in ωB97M-V, 1.68 (2.7%) in ωB97M(2) and 0.32 (2.1%) in CCSD(T) (on the 1 that gave a value). No scored case had Rh or Ir. The double hybrid ωB97M(2) can break down on Ni and Co complexes: it gives 4.0 eV for Ni(CO)4 → Ni + 4 CO, over twice CCSD(T)'s 1.9. No scored case had Co.", "enthalpy_at_25_°C_eV": {"CCSD(T)": 4.85, "ωB97M-V": 4.35, "ωB97M(2)": 6.88}}}, "doses": [{"dose": "Ni(PF3)4", "sum": "Ni(PF3)4(g) + 2 Si* → NiSi2(s) + 4 PF3(g)", "steps": [{"step": "Ni(PF3)4(g) → Ni(PF3)4*", "rev-vdW-DF2": [-0.49, 0.0, 3.6, 3.5, 3.0], "r²SCAN+rVV10": [-0.58, 0.0, 3.6, 3.6, 3.5], "optB88-vdW": [-0.68, 0.0, 3.6, 3.6, 3.5], "RPBE": [0.24, 0.24, -3.7, -3.0, -2.4]}, {"step": "Ni(PF3)4* → Ni(PF3)3* + PF3*", "note": "Its top isn't a converged saddle, but is held where a learned potential's was.", "rev-vdW-DF2": [-0.12, 1.3, -0.7, 1.7, 3.4], "r²SCAN+rVV10": [0.0, 1.5, -2.8, 0.0, 1.9], "optB88-vdW": [-0.1, 1.22, 0.2, 2.5, 4.0], "RPBE": [0.61, 1.7, -4.9, -1.8, 0.4], "log10_prefactor": 13.2}, {"step": "Ni(PF3)3* → Ni(PF3)2* + PF3*", "rev-vdW-DF2": [-0.01, 0.12, 11.3, 11.5, 11.7], "r²SCAN+rVV10": [0.16, 0.16, 11.2, 11.4, 11.6], "optB88-vdW": [-0.01, 0.11, 11.4, 11.6, 11.8], "RPBE": [-0.19, 0.19, 10.6, 10.9, 11.1], "bonds_at_the_saddle": "Ni–P 2.72 Å", "log10_prefactor": 12.6}, {"step": "Ni(PF3)2* → Ni(PF3)* + PF3*", "rev-vdW-DF2": [-0.03, 0.96, 2.5, 4.3, 5.5], "r²SCAN+rVV10": [0.11, 0.94, 2.7, 4.4, 5.6], "optB88-vdW": [0.02, 1.04, 1.6, 3.6, 4.9], "RPBE": [-0.13, 1.06, 1.5, 3.4, 4.8], "bonds_at_the_saddle": "Ni–P 2.41 Å", "log10_prefactor": 12.7}, {"step": "Ni(PF3)* → Ni* + PF3*", "rev-vdW-DF2": [1.06, 1.18, 1.4, 3.5, 5.1], "r²SCAN+rVV10": [1.3, 1.42, -1.2, 1.4, 3.3], "optB88-vdW": [1.0, 1.12, 2.0, 4.1, 5.5], "RPBE": [1.09, 1.09, 2.6, 4.7, 6.1], "bonds_at_the_saddle": "Ni–P 3.63 Å", "log10_prefactor": 13.9}, {"step": "PF3* → PF3(g)", "times": "4", "rev-vdW-DF2": [0.3, 0.3, 12.9, 13.1, 13.1], "r²SCAN+rVV10": [0.34, 0.34, 12.5, 12.9, 13.1], "optB88-vdW": [0.36, 0.36, 12.3, 12.7, 13.0], "RPBE": [-0.14, 0.0, 13.0, 13.1, 13.1], "log10_prefactor": 15.8}, {"step": "Ni* → Ni(s)", "reaction_energy_eV": {"rev-vdW-DF2": 0.28, "r²SCAN+rVV10": 0.28, "optB88-vdW": 0.23, "RPBE": 0.4}}, {"step": "Ni(s) + Si* → NiSi(s)", "reaction_energy_eV": {"rev-vdW-DF2": -1.08, "r²SCAN+rVV10": -1.17, "optB88-vdW": -0.95, "RPBE": -0.95}}, {"step": "NiSi(s) + Si* → NiSi2(s)", "reaction_energy_eV": {"rev-vdW-DF2": -0.1, "r²SCAN+rVV10": -0.3, "optB88-vdW": 0.01, "RPBE": -0.04}}]}, {"dose": "Si2Cl6", "sum": "Si2Cl6(g) → 6 Cl* + 2 Si*", "steps": [{"step": "Si2Cl6(g) → Si2Cl6*", "rev-vdW-DF2": [-0.49, 0.0, 4.7, 4.6, 4.2], "r²SCAN+rVV10": [-0.51, 0.0, 4.7, 4.7, 4.3], "optB88-vdW": [-0.65, 0.0, 4.7, 4.7, 4.6], "RPBE": [0.38, 0.38, -4.0, -3.1, -2.4]}, {"step": "Si2Cl6* → SiCl2SiCl3* + Cl*", "rev-vdW-DF2": [-1.06, 5.7, 6.9, 7.7], "r²SCAN+rVV10": [-1.15, 0.8, 3.9, 5.4, 6.4], "optB88-vdW": [-1.06, 0.64, 5.6, 6.8, 7.6], "RPBE": [-0.78, 1.09, 0.8, 2.8, 4.2], "bonds_at_the_saddle": "Si–Cl 2.16 Å", "log10_prefactor": 12.4}, {"step": "SiCl2SiCl3* → SiCl3* + SiCl2*", "note": "In DFT further bonds parted beyond its top.", "rev-vdW-DF2": [-0.27, 0.56, 6.9, 7.9, 8.6], "r²SCAN+rVV10": [-0.26, 0.72, 5.2, 6.5, 7.5], "optB88-vdW": [-0.24, 0.57, 6.8, 7.8, 8.6], "RPBE": [-0.17, 0.89, 3.4, 5.0, 6.2], "bonds_at_the_saddle": "Si–Si 2.88 Å", "log10_prefactor": 12.9}, {"step": "SiCl3* → SiCl2* + Cl*", "rev-vdW-DF2": [0.07, 0.85, 3.6, 5.1, 6.2], "r²SCAN+rVV10": [0.15, 1.01, 1.8, 3.7, 5.0], "optB88-vdW": [0.09, 0.93, 2.7, 4.4, 5.6], "RPBE": [0.03, 1.05, 1.4, 3.3, 4.7], "bonds_at_the_saddle": "Si–Cl 2.32 Å", "log10_prefactor": 12.6}, {"step": "SiCl2* → SiCl* + Cl*", "times": "2", "rev-vdW-DF2": [-0.21, 0.19, 10.7, 11.0, 11.2], "r²SCAN+rVV10": [-0.26, 0.22, 10.4, 10.8, 11.0], "optB88-vdW": [-0.19, 0.22, 10.3, 10.7, 11.0], "RPBE": [-0.19, 0.22, 10.3, 10.7, 11.0], "bonds_at_the_saddle": "Si–Cl 2.41 Å", "log10_prefactor": 12.7}, {"step": "SiCl* → Cl* + Si*", "times": "2", "rev-vdW-DF2": [-0.56, 0.34, 9.0, 9.7, 10.1], "r²SCAN+rVV10": [-0.58, 0.38, 8.5, 9.2, 9.7], "optB88-vdW": [-0.59, 0.35, 8.9, 9.5, 10.0], "RPBE": [-0.55, 0.43, 8.1, 8.9, 9.4], "bonds_at_the_saddle": "Si–Cl 3.57 Å", "log10_prefactor": 12.6}]}, {"dose": "H2", "sum": "3 H2(g) + 6 Cl* → 6 HCl(g)", "steps": [{"step": "H2(g) → H2*", "times": "3", "rev-vdW-DF2": [-0.05, 0.0, 5.8, 5.7, 5.7], "r²SCAN+rVV10": [-0.04, 0.0, 5.8, 5.7, 5.7], "optB88-vdW": [-0.06, 0.0, 5.8, 5.7, 5.7], "RPBE": [0.02, 0.02, 5.8, 5.7, 5.7]}, {"step": "H2* → 2 H*", "times": "3", "rev-vdW-DF2": [-0.52, 0.8, 1.8, 3.0, 3.9], "r²SCAN+rVV10": [-0.79, 0.79, 1.9, 3.2, 4.0], "optB88-vdW": [-0.54, 0.83, 1.5, 2.8, 3.7], "RPBE": [-0.45, 0.91, 0.6, 2.1, 3.1], "bonds_at_the_saddle": "H–H 1.08 Å", "log10_prefactor": 10.1}, {"step": "Cl* + H* → HCl*", "times": "6", "rev-vdW-DF2": [1.38, 1.63, -3.2, -0.4, 1.7], "r²SCAN+rVV10": [1.62, 1.89, -6.0, -2.6, -0.3], "optB88-vdW": [1.44, 1.69, -3.9, -0.9, 1.2], "RPBE": [1.24, 1.66, -3.6, -0.6, 1.4], "bonds_at_the_saddle": "Cl–H 1.53 Å", "log10_prefactor": 14.0}, {"step": "HCl* → HCl(g)", "times": "6", "rev-vdW-DF2": [0.2, 0.2, 12.0, 12.2, 12.3], "r²SCAN+rVV10": [0.2, 0.2, 12.0, 12.2, 12.3], "optB88-vdW": [0.23, 0.23, 11.7, 11.9, 12.1], "RPBE": [-0.01, 0.0, 13.0, 13.1, 13.1], "log10_prefactor": 13.9}]}]}, "competing_reactions": {"fastest_steps_of_each_reactant_and_ligand": {"Ni(PF3)4*": [{"step": "Ni(PF3)4* → Ni(PF3)4(g)", "rev-vdW-DF2": [0.49, 0.49, 12.5, 13.1, 13.1], "r²SCAN+rVV10": [0.58, 0.58, 11.6, 12.4, 13.0], "optB88-vdW": [0.68, 0.68, 10.4, 11.5, 12.2], "RPBE": [-0.24, 0.0, 13.0, 13.1, 13.1], "log10_prefactor": 17.4}, {"step": "Ni(PF3)4* → Ni(PF3)3* + PF3*", "values": "as above"}], "Si2Cl6*": [{"step": "Si2Cl6* → Si2Cl6(g)", "rev-vdW-DF2": [0.49, 0.49, 12.4, 13.1, 13.1], "r²SCAN+rVV10": [0.51, 0.51, 12.2, 13.0, 13.1], "optB88-vdW": [0.65, 0.65, 10.7, 11.7, 12.4], "RPBE": [-0.38, 0.0, 13.0, 13.1, 13.1], "log10_prefactor": 17.4}, {"step": "Si2Cl6* → SiCl2SiCl3* + Cl*", "values": "as above"}, {"step": "Si2Cl6* → 2 SiCl3*", "note": "Its top isn't a converged saddle, but is held where a learned potential's was.", "rev-vdW-DF2": [-1.41, 2.0, 3.9, 5.2], "r²SCAN+rVV10": [-1.57, 1.26, -0.4, 1.9, 3.5], "optB88-vdW": [-1.39, 1.04, 1.9, 3.8, 5.1], "RPBE": [-0.98, 1.57, -3.8, -0.9, 1.2], "log10_prefactor": 12.9}], "H2*": [{"step": "H2* → H2(g)", "rev-vdW-DF2": [0.05, 0.05, 11.3, 11.2, 11.1], "r²SCAN+rVV10": [0.04, 0.04, 11.4, 11.3, 11.2], "optB88-vdW": [0.06, 0.06, 11.1, 11.1, 11.0], "RPBE": [-0.02, 0.0, 12.0, 11.8, 11.6], "log10_prefactor": 11.6}, {"step": "H2* → 2 H*", "values": "as above"}], "PF3*": [{"step": "PF3* → PF3(g)", "values": "as above"}, {"step": "PF3* → PF2* + F*", "rev-vdW-DF2": [-0.93, 0.73, 4.8, 6.1, 7.1], "r²SCAN+rVV10": [-1.08, 0.81, 3.9, 5.4, 6.5], "optB88-vdW": [-0.98, 0.77, 4.4, 5.8, 6.8], "RPBE": [-0.94, 0.86, 3.4, 4.9, 6.1], "bonds_at_the_saddle": "P–F 1.94 Å", "log10_prefactor": 12.5}]}, "the_precursor_alone": {"about": "One dose and purge of the precursor on the clean face at 400 °C, in rev-vdW-DF2's simulation.", "gases_given_off_less_taken_up_per_nm2": {}, "left_on_each_nm2": {"Si*": 1.6}}, "by_thermodynamics": {"about": "Each reactant's most favourable overall reaction by itself or with the film, whatever its rate, among the calculated solids and this network's gases, by rev-vdW-DF2's free energy at 300 °C.", "Ni(PF3)4": {"reaction": "8 NiSi2(s) + Ni(PF3)4(g) → 9 NiSi(s) + 4 SiP(s) + 3 SiF4(g)", "electronic energy, and free energy at 200, 300 and 400 °C with each gas at 1 bar, in eV": {"rev-vdW-DF2": [-10.32, -11.58, -11.81, -12.04], "r²SCAN+rVV10": [-9.83, -11.09, -11.32, -11.55], "optB88-vdW": [-11.24, -12.51, -12.74, -12.97], "RPBE": [-9.81, -11.08, -11.31, -11.54]}, "agreement": "The functionals agree on the sign at 300 °C, where they differ by up to 1.43 eV, or 12% of its mean size."}, "Si2Cl6": {"reaction": "Si2Cl6(g) → 1/2 Si(s) + 3/2 SiCl4(g)", "electronic energy, and free energy at 200, 300 and 400 °C with each gas at 1 bar, in eV": {"rev-vdW-DF2": [-0.11, -0.37, -0.41, -0.46], "r²SCAN+rVV10": [-0.16, -0.42, -0.46, -0.51], "optB88-vdW": [-0.07, -0.33, -0.38, -0.42], "RPBE": [-0.11, -0.38, -0.42, -0.47]}, "agreement": "The functionals agree on the sign at 300 °C, where they differ by up to 0.08 eV, or 19% of its mean size."}, "H2": "none"}, "decomposition_in_the_gas": {"method": "Single points in Gaussian bases in our DFT code, on PBE0-D3(BJ) structures, for the single steps that a search with the learned potential OrbMol-v2 found likeliest. Saddles have transition-state theory's rates, and bonds that break without one a ceiling, from rejoining at every collision. The rates are for 10 Pa of the vapour in 100 Pa of N2, and are forward ones alone, so less is lost where the products rejoin. Surfaces, chains and routes of several steps aren't counted, and can be far faster. Against 5 measured rates of silanes' and aluminium alkyls' eliminations at high pressure, the rates were off by a mean factor of 18.1 in ωB97M-V, 19.8 in PBE0-D3(BJ) and 86.0 in r²SCAN-D4. As free-energy barriers, in ωB97M-V, 8 differences between them of over 0.2 eV (0.68 on average) were 29% off, and 100% had the right sign. So ωB97M-V missed our pass mark (tenfold, with differences under 50% off and 85% right in sign). No transition metal's rate was checked, nor the slowing at low pressure. These rates aren't in the simulation.", "Ni(PF3)4": {"fastest_at_400_°C": "Ni(PF3)4 → Ni(PF3)3 + PF3", "log10 of a ceiling on the calculated channels' forward rate per second at 200, 300 and 400 °C": {"ωB97M-V": [4.4, 6.3, 6.7], "PBE0-D3(BJ)": [3.4, 6.0, 6.6], "r²SCAN-D4": [0.8, 4.1, 6.1], "ωB97M(2)": [-0.8, 2.8, 5.3], "CCSD(T)": [2.4, 5.4, 6.5]}}, "Si2Cl6": {"fastest_at_400_°C": "Si2Cl6 → SiCl4 + SiCl2", "log10 of the calculated channels' forward rate per second at 200, 300 and 400 °C": {"ωB97M-V": [-7.2, -3.5, -1.0], "PBE0-D3(BJ)": [-7.7, -3.9, -1.3], "r²SCAN-D4": [-7.7, -4.0, -1.3], "ωB97M(2)": [-8.3, -4.4, -1.7], "CCSD(T)": [-8.8, -4.8, -2.1]}}, "H2": {"fastest_at_400_°C": "H2 → 2 H", "log10 of a ceiling on the calculated channels' forward rate per second at 200, 300 and 400 °C": {"ωB97M-V": [-39.8, -31.6, -25.8], "PBE0-D3(BJ)": [-38.0, -30.1, -24.5], "r²SCAN-D4": [-39.4, -31.3, -25.6], "ωB97M(2)": [-39.8, -31.6, -25.8], "CCSD(T)": [-40.2, -31.9, -26.1]}}}}, "simulated_growth": {"about": "Simulated every 25 °C. Growth is the metal's atoms a nm² in the last cycle, and counts from 0.15. It's unlimited, as in chemical vapour deposition, if it's over 30 or if a dose of the precursor by itself still deposits over a quarter as much after 200 to 1,900 s of it, on the shared steps, which lack any traps or routes that this cycle's add. That deposit may then still be changing, by tenfold or more. What one reactant deposits otherwise is named at about that share, and etching is a net loss of the metal. Such rates assume an endless supply of gas. Self-limited growth needn't be saturated, since the cycle may clear the residues that stop a reactant by itself. A window is where growth is self-limited, the metal's share of the deposit is within 9 at.% of the film's, the precursor doesn't go on depositing with its residues, and no foreign solid is named. One is named only if it's favoured at the end of every dose (in unlimited growth, of the precursor's), among the elements and the incomplete set of compounds, nearly all binary, that were calculated. The face also has to hold over one atom a nm² of each of its foreign elements, even if only in whole ligands, so a solid may be favoured within a window too. Of several, the one that gains most for each of its atoms is named, though another may be more stable. All four functionals put every checked deposition from a halide, a carbonyl or RuO4 too far uphill, by about half of its enthalpy's mean size, so a lack of growth, or etching, may be false even where they agree.", "rev-vdW-DF2": {"outcomes": {"50 to 650 °C": "no growth of NiSi2"}, "°C": [100, 150, 200, 250, 300, 350, 400], "Ni in a cycle": [0, 0, 0, 0, 0, 0, 0], "Si in a cycle": [0, 0, 0, 0, 0, 0, 0], "Ni from the precursor alone": [0, 0, 0, 0, 0, 0, 0], "still_changing_in_the_last_cycle": "450 and 525 °C", "at_400_°C_where_the_cycles_give_no_growth": {"left_on_each_nm2": {"Si*": 7.2}, "most_limiting_step": "Ni(PF3)4* → Ni(PF3)3* + PF3*, in the dose and purge of Ni(PF3)4. Its barrier on the bare face is 1.30 eV. Made ten times faster both ways, it raises the growth a few cycles later from 5.6e-06 to 5.6e-05, the most of 15 tried that pile up no residue. Over the last 20 of 200 more cycles the mean growth is 5.6e-05 with that haste, and 5.6e-06 without."}}, "r²SCAN+rVV10": {"outcomes": {"50 to 650 °C": "no growth of NiSi2"}, "°C": [100, 150, 200, 250, 300, 350, 400], "Ni in a cycle": [0, 0, 0, 0, 0, 0, 0], "Si in a cycle": [0, 0, 0, 0, 0, 0, 0], "Ni from the precursor alone": [0, 0, 0, 0, 0, 0, 0], "still_changing_in_the_last_cycle": "650 °C", "where_the_film_loses_almost_only_Si,_which_can't_last": "625 °C", "at_400_°C_where_the_cycles_give_no_growth": {"left_on_each_nm2": {"Si*": 4.5, "Cl*": 0.52}, "most_limiting_step": "Ni(PF3)4* → Ni(PF3)3* + PF3*, in the dose and purge of Ni(PF3)4. Its barrier on the bare face is 1.50 eV. Made ten times faster both ways, it raises the growth a few cycles later from 8.3e-07 to 8.2e-06, the most of 19 tried that pile up no residue. Over the last 20 of 200 more cycles the mean growth is 8.2e-06 with that haste, and 8.2e-07 without."}}, "optB88-vdW": {"outcomes": {"50 to 650 °C": "no growth of NiSi2"}, "°C": [100, 150, 200, 250, 300, 350, 400], "Ni in a cycle": [0, 0, 0, 0, 0, 0, 0], "Si in a cycle": [0, 0, 0, 0, -0.0075, -0.034, 0], "Ni from the precursor alone": [0, 0, 0, 0, 0, 0, 0], "still_changing_in_the_last_cycle": "350 to 375 °C", "where_the_film_loses_almost_only_Si,_which_can't_last": "300 to 325 °C", "at_400_°C_where_the_cycles_give_no_growth": {"left_on_each_nm2": {"Cl*": 1.3, "Si*": 0.32}, "most_limiting_step": "Ni(PF3)4* → Ni(PF3)3* + PF3*, in the dose and purge of Ni(PF3)4. Its barrier on the bare face is 1.22 eV. Made ten times faster both ways, it raises the growth a few cycles later from 0.00069 to 0.0069, the most of 14 tried that pile up no residue. Over the last 20 of 200 more cycles the mean growth is 0.0069 with that haste, and 0.00069 without."}}, "RPBE": {"outcomes": {"50 to 650 °C": "no growth of NiSi2"}, "°C": [100, 150, 200, 250, 300, 350, 400], "Ni in a cycle": [0, 0, 0, 0, 0, 0, 0], "Si in a cycle": [0, 0, 0, 0, 0, 0, 0], "Ni from the precursor alone": [0, 0, 0, 0, 0, 0, 0], "at_400_°C_where_the_cycles_give_no_growth": {"left_on_each_nm2": {"Si*": 1.5}}}, "rev-vdW-DF2, if every adsorbate crowds every other": {"50 to 650 °C": "no growth of NiSi2"}, "rev-vdW-DF2, if a metal atom can join or leave the film with one halogen, as at a kink": {"50 to 650 °C": "no growth of NiSi2"}}, "one_simulated_cycle": {"about": "Cycle 100 of rev-vdW-DF2's simulation at 400 °C, on each nm². Only the largest amounts are given.", "doses": [{"dose": "Ni(PF3)4", "gases_given_off_less_taken_up": {}, "left_after_its_purge": {"Si*": 7.1}, "change_in_solids": {}}, {"dose": "Si2Cl6", "gases_given_off_less_taken_up": {"SiCl2(g)": 0.073, "Si2Cl6(g)": -0.055}, "left_after_its_purge": {"Si*": 7.2, "Cl*": 0.21}, "change_in_solids": {}}, {"dose": "H2", "gases_given_off_less_taken_up": {"HCl(g)": 0.16, "H2(g)": -0.08, "SiCl2(g)": 0.011}, "left_after_its_purge": {"Si*": 7.2}, "change_in_solids": {}}], "atoms_still_piling_up_in_each_cycle": {"Si": 0.025}}, "simulated_window_up_to_400_°C": {"rev-vdW-DF2": "none", "r²SCAN+rVV10": "none", "optB88-vdW": "none", "RPBE": "none", "agreement": "No functional has one.", "rev-vdW-DF2, if every adsorbate crowds every other": "none", "rev-vdW-DF2, if a metal atom can join or leave the film with one halogen, as at a kink": "none"}}